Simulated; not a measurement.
{"formula": "Pd6GaBi", "space_group": "P4/mmm", "property": "plasma frequency and Fermi velocity", "method": {"name": "r²SCAN", "program": "The DFT code and BoltzTraP2 26.3.1", "known_error": "In our tests on 28 metals, its plasma frequencies missed the measured ones by 13% in the median and were mostly too high, most of all in the magnets Fe and FeSn, at 1.7 and 2.6 times the measured."}, "notes": ["BoltzTraP2 interpolated the bands from 999 irreducible k-points. The sums over the Fermi surface are at 300 K, without spin–orbit coupling. The plasma frequency is Drude's, unscreened. All electrons are taken to have one mean free path λ, which isn't calculated. Correlations that make electrons heavier are left out."], "structure": {"cell": {"a": 4.01, "c": 7.911}, "sites": [["Pd", "1a", 0, 0, 0], ["Pd", "1b", 0, 0, 0.5], ["Pd", "4i", 0, 0.5, 0.2343], ["Ga", "1c", 0.5, 0.5, 0], ["Bi", "1d", 0.5, 0.5, 0.5]], "relaxed_in": "r²SCAN", "starting_structure": "a calculated one from the Alexandria database"}, "values": {"plasma_frequency_eV": 2.09, "rms_fermi_velocity_1e5_m_per_s": 3.1, "resistivity_times_mean_free_path_1e-16_ohm_m2": 41.3, "lowest_plasma_frequency_eV": 2.02, "highest_plasma_frequency_eV": 2.13, "resistivity_times_mean_free_path_along_best_axis_1e-16_ohm_m2": 39.8, "resistivity_times_mean_free_path_along_worst_axis_1e-16_ohm_m2": 42.0}, "ground_state": {"method": "r²SCAN", "program": "dft", "energy_above_hull_meV_per_atom": 7, "magnetic_order": "none"}, "notes_on_the_results": {"notes": ["The plasma frequency is 2.13 eV in the ab plane and 2.02 along c, with a root mean square of 2.09. On their own k-mesh, these sums have 0.28 states per eV and atom at the Fermi level.", "The resistivity times λ is 42.0 × 10⁻¹⁶ Ω m² in the ab plane and 39.8 along c, with a harmonic mean of 41.3."]}, "run_times": {"this_property": ["r²SCAN single point with band energies, 2 runs (8 atoms, 384 k-points): 20 s (bands at 65 k-points) and 31 s (bands at 160 k-points) on 4 vCPUs (AMD EPYC).", "r²SCAN single point with band energies, 5 runs (8 atoms, 384 k-points): from 10 s (bands at 369 k-points) to 18 s (bands at 999 k-points) on 16 vCPUs (AMD EPYC), summing to 73 s.", "BoltzTraP2, band interpolation and Boltzmann transport, 4 runs (8 atoms): from 4 s (7 bands, 65 irreducible k-points) to 14 s (8 bands, 999 irreducible k-points) on 4 vCPUs (AMD EPYC), summing to 28 s.", "Together these used 25 vCPU-minutes."]}}